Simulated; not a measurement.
{"material": "amorphous Ta₀.₈Y₀.₂O₁.₄N₀.₆ on GaN", "family": "amorphous insulators on GaN and silicon carbide", "design": {"channel": "GaN", "host": "Ta", "guest": "Y", "share": 0.2, "nitrogen": 0.3}, "what": "one periodic stack of amorphous Ta₀.₈Y₀.₂O₁.₄N₀.₆ and GaN(0001), with two interfaces", "formula": "Ga120Ta28Y7H18N143O55", "method": "Quenched from the melt with the learned potential PET-MAD, and partly relaxed in r²SCAN with the channel's inner planes held. The barriers use this stack's line-up, HSE06 edges for the channel, and dielectric-dependent PBE0 edges for the vibrating glass. The channel is two mirrored halves, whose backs are capped with hydrogen and face each other across a gap.", "check_against_measurements": {"summary": "Barriers for holes were compared with 18 photoemission values from three groups, mostly of simple oxides on GaN. A change of insulator within one group's values was 0.63 eV off, against 1.03 eV for predicting no change, but among the metal oxides alone it was hardly better than predicting no change. Barriers for electrons failed the same check (1.6 eV off, no better than no change), and oxynitrides, the interface's own dipole and the other properties are unchecked.", "properties": {"barrier for holes": {"bar": "missed, with an error in a change of 0.63 eV, where 0.5 was allowed and predicting no change gives 1.03", "least_change_taken_as_resolved": "0.65 eV"}}, "failed": {"barrier for electrons": "an error in a change of 1.63 eV, against a bar of 0.50 and 1.60 for predicting no change"}}, "known_limit": "Against 12 measured cases on GaN and SiC, ten of this method's conduction edges were within about 0.8 eV, as often high as low. MgO's was about 3 eV too low, and that of an oxide of Al and Ti 1.5 eV too high. So a change in the barrier for electrons between insulators was no better than predicting none.", "caveats": ["By our own rule, a cell is partly crystallised if its cations' strongest Bragg peak is over half a perfect crystal's. Glassy ones have 0.15 to 0.4 of it, and some lie between.", "The hybrid's gaps of these glasses can miss those of real films by about 2 eV either way. Silica's is 9.9 eV against a measured 8.9 (Afanas'ev and Stesmans, 2000), and MgO's barriers on GaN are 2.3 eV for holes and 0.1 for electrons, against a measured 1.2 and 2.8 (Supardan and colleagues, 2019)."], "against_photoemission": "This very pair wasn't compared. In the check's Ta₂O₅ on GaN, the insulator's conduction edge over the channel's valence edge is 0.78 eV above one group's measured value, and the barrier for holes is 0.44 eV above one group's measured value. Nitrogen moves the valence edge, and this design may miss by another amount.", "quench_ps": 13.8, "partly_crystallised": false, "strongest_bragg_peak_of_the_cations": 0.314, "barriers_ev": {"electrons": 0.662, "holes": 0.167}, "r2scan_gap_at_one_k_point_ev": 2.324, "largest_force_left_ev_angstrom": 0.606, "structure_from_learned_potential": {"lattice_angstrom": [[9.567, 5.524, 0.0], [-9.567, 5.524, 0.0], [0.0, 0.0, 45.411]], "sites_fractional": [["Ga", 0.0072, 0.5029, 0.6194], ["Ga", 0.1715, 0.8426, 0.6153], ["Ga", 0.0065, 0.0045, 0.6164], ["Ga", 0.1739, 0.3384, 0.619], ["Ga", 0.3392, 0.6658, 0.6181], ["Ga", 0.3411, 0.1715, 0.6169], ["Ga", 0.5056, 0.5034, 0.6169], ["Ga", 0.6746, 0.8391, 0.6174], ["Ga", 0.5032, 0.0012, 0.6174], ["Ga", 0.6744, 0.3408, 0.6187], ["Ga", 0.844, 0.6723, 0.619], ["Ga", 0.8401, 0.1696, 0.6173], ["N", 0.1728, 0.6714, 0.6051], ["N", 0.3405, 0.0061, 0.6025], ["N", 0.1742, 0.1733, 0.6041], ["N", 0.3374, 0.5015, 0.6032], ["N", 0.5039, 0.8336, 0.6041], ["N", 0.5081, 0.3385, 0.6036], ["N", 0.6753, 0.6704, 0.605], ["N", 0.8396, 0.0051, 0.6024], ["N", 0.6715, 0.1706, 0.6046], ["N", 0.8423, 0.5056, 0.6042], ["N", 0.003, 0.8363, 0.6024], ["N", 0.0072, 0.3377, 0.6044], ["Ga", 0.1671, 0.6666, 0.5612], ["Ga", 0.3346, 0.0011, 0.56], ["Ga", 0.1676, 0.168, 0.5608], ["Ga", 0.3333, 0.4999, 0.5605], ["Ga", 0.5004, 0.8332, 0.5608], ["Ga", 0.5015, 0.334, 0.5606], ["Ga", 0.6684, 0.6674, 0.5611], ["Ga", 0.834, 0.0008, 0.5602], ["Ga", 0.6674, 0.1675, 0.5611], ["Ga", 0.8347, 0.5009, 0.5611], ["Ga", 0.9995, 0.8331, 0.56], ["Ga", 0.0011, 0.3341, 0.5611], ["N", 0.0, 0.5, 0.5466], ["N", 0.1667, 0.8333, 0.5466], ["N", 0.0, 0.0, 0.5466], ["N", 0.1667, 0.3333, 0.5466], ["N", 0.3333, 0.6667, 0.5466], ["N", 0.3333, 0.1667, 0.5466], ["N", 0.5, 0.5, 0.5466], ["N", 0.6667, 0.8333, 0.5466], ["N", 0.5, 0.0, 0.5466], ["N", 0.6667, 0.3333, 0.5466], ["N", 0.8333, 0.6667, 0.5466], ["N", 0.8333, 0.1667, 0.5466], ["Ga", 0.0, 0.5, 0.5035], ["Ga", 0.1667, 0.8333, 0.5035], ["Ga", 0.0, 0.0, 0.5035], ["Ga", 0.1667, 0.3333, 0.5035], ["Ga", 0.3333, 0.6667, 0.5035], ["Ga", 0.3333, 0.1667, 0.5035], ["Ga", 0.5, 0.5, 0.5035], ["Ga", 0.6667, 0.8333, 0.5035], ["Ga", 0.5, 0.0, 0.5035], ["Ga", 0.6667, 0.3333, 0.5035], ["Ga", 0.8333, 0.6667, 0.5035], ["Ga", 0.8333, 0.1667, 0.5035], ["N", 0.1667, 0.6667, 0.4894], ["N", 0.3333, 1.0, 0.4894], ["N", 0.1667, 0.1667, 0.4894], ["N", 0.3333, 0.5, 0.4894], ["N", 0.5, 0.8333, 0.4894], ["N", 0.5, 0.3333, 0.4894], ["N", 0.6667, 0.6667, 0.4894], ["N", 0.8333, 1.0, 0.4894], ["N", 0.6667, 0.1667, 0.4894], ["N", 0.8333, 0.5, 0.4894], ["N", 0.0, 0.8333, 0.4894], ["N", 1.0, 0.3333, 0.4894], ["Ga", 0.1667, 0.6667, 0.4463], ["Ga", 0.3333, 1.0, 0.4463], ["Ga", 0.1667, 0.1667, 0.4463], ["Ga", 0.3333, 0.5, 0.4463], ["Ga", 0.5, 0.8333, 0.4463], ["Ga", 0.5, 0.3333, 0.4463], ["Ga", 0.6667, 0.6667, 0.4463], ["Ga", 0.8333, 1.0, 0.4463], ["Ga", 0.6667, 0.1667, 0.4463], ["Ga", 0.8333, 0.5, 0.4463], ["Ga", 0.0, 0.8333, 0.4463], ["Ga", 1.0, 0.3333, 0.4463], ["N", 0.0, 0.5, 0.4322], ["N", 0.1667, 0.8333, 0.4322], ["N", 0.0, 0.0, 0.4322], ["N", 0.1667, 0.3333, 0.4322], ["N", 0.3333, 0.6667, 0.4322], ["N", 0.3333, 0.1667, 0.4322], ["N", 0.5, 0.5, 0.4322], ["N", 0.6667, 0.8333, 0.4322], ["N", 0.5, 0.0, 0.4322], ["N", 0.6667, 0.3333, 0.4322], ["N", 0.8333, 0.6667, 0.4322], ["N", 0.8333, 0.1667, 0.4322], ["Ga", 0.0, 0.5, 0.3891], ["Ga", 0.1667, 0.8333, 0.3891], ["Ga", 0.0, 0.0, 0.3891], ["Ga", 0.1667, 0.3333, 0.3891], ["Ga", 0.3333, 0.6667, 0.3891], ["Ga", 0.3333, 0.1667, 0.3891], ["Ga", 0.5, 0.5, 0.3891], ["Ga", 0.6667, 0.8333, 0.3891], ["Ga", 0.5, 0.0, 0.3891], ["Ga", 0.6667, 0.3333, 0.3891], ["Ga", 0.8333, 0.6667, 0.3891], ["Ga", 0.8333, 0.1667, 0.3891], ["N", 0.1667, 0.6667, 0.375], ["N", 0.3333, 1.0, 0.375], ["N", 0.1667, 0.1667, 0.375], ["N", 0.3333, 0.5, 0.375], ["N", 0.5, 0.8333, 0.375], ["N", 0.5, 0.3333, 0.375], ["N", 0.6667, 0.6667, 0.375], ["N", 0.8333, 1.0, 0.375], ["N", 0.6667, 0.1667, 0.375], ["N", 0.8333, 0.5, 0.375], ["N", 0.0, 0.8333, 0.375], ["N", 1.0, 0.3333, 0.375], ["H", 0.3333, 1.0, 0.3525], ["H", 0.1667, 0.1667, 0.3525], ["H", 0.3333, 0.5, 0.3525], ["H", 0.5, 0.8333, 0.3525], ["H", 0.6667, 0.6667, 0.3525], ["H", 0.6667, 0.1667, 0.3525], ["H", 0.8333, 0.5, 0.3525], ["H", 0.0, 0.8333, 0.3525], ["H", 1.0, 0.3333, 0.3525], ["Ga", 0.9969, 0.5051, 0.0021], ["Ga", 0.1601, 0.8324, 0.9995], ["Ga", 0.994, 0.998, 0.0006], ["Ga", 0.1649, 0.3327, 0.999], ["Ga", 0.3283, 0.664, 0.9998], ["Ga", 0.3263, 0.1649, 0.9982], ["Ga", 0.4891, 0.4952, 0.9992], ["Ga", 0.659, 0.8322, 0.0011], ["Ga", 0.4912, 0.9954, 0.0013], ["Ga", 0.6606, 0.3341, 0.0004], ["Ga", 0.8226, 0.6664, 0.9964], ["Ga", 0.8231, 0.1607, 0.0031], ["N", 0.1632, 0.6687, 0.0149], ["N", 0.328, 0.0011, 0.0139], ["N", 0.1605, 0.1644, 0.0136], ["N", 0.3271, 0.4964, 0.0145], ["N", 0.4949, 0.8317, 0.0152], ["N", 0.492, 0.3299, 0.0137], ["N", 0.6573, 0.6631, 0.013], ["N", 0.8284, 0.9976, 0.0151], ["N", 0.6589, 0.1666, 0.0142], ["N", 0.827, 0.5032, 0.0133], ["N", 0.9891, 0.8282, 0.0133], ["N", 0.9945, 0.3313, 0.0135], ["Ga", 0.1671, 0.6677, 0.0573], ["Ga", 0.3324, 0.0006, 0.0569], ["Ga", 0.1664, 0.1666, 0.0568], ["Ga", 0.3329, 0.4997, 0.0571], ["Ga", 0.4993, 0.8328, 0.0576], ["Ga", 0.4982, 0.3326, 0.0568], ["Ga", 0.6658, 0.6657, 0.0565], ["Ga", 0.8332, 0.9993, 0.0579], ["Ga", 0.6652, 0.1669, 0.0575], ["Ga", 0.8324, 0.5013, 0.0568], ["Ga", 0.9982, 0.8318, 0.0565], ["Ga", 0.0005, 0.3334, 0.0571], ["N", 0.0, 0.5, 0.0713], ["N", 0.1667, 0.8333, 0.0713], ["N", 0.0, 0.0, 0.0713], ["N", 0.1667, 0.3333, 0.0713], ["N", 0.3333, 0.6667, 0.0713], ["N", 0.3333, 0.1667, 0.0713], ["N", 0.5, 0.5, 0.0713], ["N", 0.6667, 0.8333, 0.0713], ["N", 0.5, 0.0, 0.0713], ["N", 0.6667, 0.3333, 0.0713], ["N", 0.8333, 0.6667, 0.0713], ["N", 0.8333, 0.1667, 0.0713], ["Ga", 0.0, 0.5, 0.1144], ["Ga", 0.1667, 0.8333, 0.1144], ["Ga", 0.0, 0.0, 0.1144], ["Ga", 0.1667, 0.3333, 0.1144], ["Ga", 0.3333, 0.6667, 0.1144], ["Ga", 0.3333, 0.1667, 0.1144], ["Ga", 0.5, 0.5, 0.1144], ["Ga", 0.6667, 0.8333, 0.1144], ["Ga", 0.5, 0.0, 0.1144], ["Ga", 0.6667, 0.3333, 0.1144], ["Ga", 0.8333, 0.6667, 0.1144], ["Ga", 0.8333, 0.1667, 0.1144], ["N", 0.1667, 0.6667, 0.1285], ["N", 0.3333, 1.0, 0.1285], ["N", 0.1667, 0.1667, 0.1285], ["N", 0.3333, 0.5, 0.1285], ["N", 0.5, 0.8333, 0.1285], ["N", 0.5, 0.3333, 0.1285], ["N", 0.6667, 0.6667, 0.1285], ["N", 0.8333, 1.0, 0.1285], ["N", 0.6667, 0.1667, 0.1285], ["N", 0.8333, 0.5, 0.1285], ["N", 0.0, 0.8333, 0.1285], ["N", 1.0, 0.3333, 0.1285], ["Ga", 0.1667, 0.6667, 0.1716], ["Ga", 0.3333, 1.0, 0.1716], ["Ga", 0.1667, 0.1667, 0.1716], ["Ga", 0.3333, 0.5, 0.1716], ["Ga", 0.5, 0.8333, 0.1716], ["Ga", 0.5, 0.3333, 0.1716], ["Ga", 0.6667, 0.6667, 0.1716], ["Ga", 0.8333, 1.0, 0.1716], ["Ga", 0.6667, 0.1667, 0.1716], ["Ga", 0.8333, 0.5, 0.1716], ["Ga", 0.0, 0.8333, 0.1716], ["Ga", 1.0, 0.3333, 0.1716], ["N", 0.0, 0.5, 0.1857], ["N", 0.1667, 0.8333, 0.1857], ["N", 0.0, 0.0, 0.1857], ["N", 0.1667, 0.3333, 0.1857], ["N", 0.3333, 0.6667, 0.1857], ["N", 0.3333, 0.1667, 0.1857], ["N", 0.5, 0.5, 0.1857], ["N", 0.6667, 0.8333, 0.1857], ["N", 0.5, 0.0, 0.1857], ["N", 0.6667, 0.3333, 0.1857], ["N", 0.8333, 0.6667, 0.1857], ["N", 0.8333, 0.1667, 0.1857], ["Ga", 0.0, 0.5, 0.2288], ["Ga", 0.1667, 0.8333, 0.2288], ["Ga", 0.0, 0.0, 0.2288], ["Ga", 0.1667, 0.3333, 0.2288], ["Ga", 0.3333, 0.6667, 0.2288], ["Ga", 0.3333, 0.1667, 0.2288], ["Ga", 0.5, 0.5, 0.2288], ["Ga", 0.6667, 0.8333, 0.2288], ["Ga", 0.5, 0.0, 0.2288], ["Ga", 0.6667, 0.3333, 0.2288], ["Ga", 0.8333, 0.6667, 0.2288], ["Ga", 0.8333, 0.1667, 0.2288], ["N", 0.1667, 0.6667, 0.2429], ["N", 0.3333, 1.0, 0.2429], ["N", 0.1667, 0.1667, 0.2429], ["N", 0.3333, 0.5, 0.2429], ["N", 0.5, 0.8333, 0.2429], ["N", 0.5, 0.3333, 0.2429], ["N", 0.6667, 0.6667, 0.2429], ["N", 0.8333, 1.0, 0.2429], ["N", 0.6667, 0.1667, 0.2429], ["N", 0.8333, 0.5, 0.2429], ["N", 0.0, 0.8333, 0.2429], ["N", 1.0, 0.3333, 0.2429], ["H", 0.3333, 1.0, 0.2653], ["H", 0.1667, 0.1667, 0.2653], ["H", 0.3333, 0.5, 0.2653], ["H", 0.5, 0.8333, 0.2653], ["H", 0.6667, 0.6667, 0.2653], ["H", 0.6667, 0.1667, 0.2653], ["H", 0.8333, 0.5, 0.2653], ["H", 0.0, 0.8333, 0.2653], ["H", 1.0, 0.3333, 0.2653], ["O", 0.8889, 0.6763, 0.6607], ["N", 0.141, 0.4995, 0.8348], ["O", 0.7358, 0.5095, 0.7159], ["O", 0.3356, 0.6515, 0.6599], ["O", 0.7534, 0.4597, 0.9048], ["N", 0.8131, 0.1262, 0.8098], ["Y", 0.3136, 0.8177, 0.6804], ["Ta", 0.6393, 0.487, 0.936], ["N", 0.557, 0.2977, 0.7669], ["Ta", 0.0362, 0.3482, 0.6898], ["O", 0.403, 0.3443, 0.8462], ["N", 0.1663, 0.861, 0.9592], ["Ta", 0.1042, 0.4578, 0.8784], ["O", 0.7838, 0.8566, 0.8134], ["N", 0.1528, 0.3276, 0.9562], ["N", 0.2944, 0.0205, 0.7728], ["O", 0.6188, 0.2458, 0.861], ["Ta", 0.6416, 0.9891, 0.9354], ["O", 0.4914, 0.6819, 0.7083], ["Ta", 0.8985, 0.5935, 0.7901], ["O", 0.3605, 0.1905, 0.6574], ["O", 0.084, 0.9949, 0.8213], ["O", 0.9771, 0.0514, 0.7693], ["Ta", 0.7673, 0.313, 0.8888], ["O", 0.298, 0.9695, 0.9077], ["Ta", 0.6244, 0.9928, 0.8078], ["O", 0.649, 0.6751, 0.8904], ["O", 0.5028, 0.9804, 0.9609], ["O", 0.7054, 0.8709, 0.6569], ["N", 0.1952, 0.1614, 0.9054], ["Ta", 0.1402, 0.0408, 0.7541], ["N", 0.4899, 0.8554, 0.9074], ["O", 0.0348, 0.8486, 0.7593], ["O", 0.9816, 0.9853, 0.9588], ["O", 0.6093, 0.9573, 0.8517], ["O", 0.9923, 0.8714, 0.9104], ["N", 0.0342, 0.346, 0.7772], ["O", 0.9853, 0.1713, 0.7037], ["O", 0.6958, 0.9955, 0.7069], ["O", 0.2743, 0.7843, 0.7921], ["Y", 0.4486, 0.017, 0.8722], ["Ta", 0.5116, 0.5291, 0.863], ["N", 0.1793, 0.0388, 0.7116], ["O", 0.813, 0.1598, 0.9607], ["N", 0.4251, 0.3883, 0.7118], ["Y", 0.2722, 0.7649, 0.9318], ["O", 0.5204, 0.7799, 0.8056], ["Ta", 0.8425, 0.8536, 0.933], ["O", 0.0088, 0.491, 0.6611], ["N", 0.6254, 0.5661, 0.8277], ["O", 0.2322, 0.2518, 0.7618], ["O", 0.4829, 0.5114, 0.6569], ["N", 0.0025, 0.9897, 0.6574], ["Ta", 0.3609, 0.1977, 0.6976], ["Ta", 0.6288, 0.6816, 0.7941], ["O", 0.6543, 0.3606, 0.9598], ["Ta", 0.6007, 0.8242, 0.8807], ["Ta", 0.5789, 0.4481, 0.7427], ["O", 0.2985, 0.1694, 0.9569], ["Ta", 0.8429, 0.4988, 0.6831], ["O", 0.4932, 0.9931, 0.658], ["O", 0.0897, 0.7364, 0.7029], ["N", 0.7743, 0.6668, 0.953], ["N", 0.703, 0.3662, 0.6601], ["O", 0.0415, 0.2049, 0.8349], ["O", 0.7471, 0.6093, 0.7724], ["Ta", 0.3117, 0.6694, 0.8234], ["O", 0.3317, 0.662, 0.9609], ["Y", 0.2028, 0.1697, 0.8561], ["O", 0.1433, 0.617, 0.8964], ["Y", 0.6632, 0.1596, 0.6832], ["O", 0.0275, 0.7334, 0.8165], ["N", 0.2959, 0.817, 0.8457], ["O", 0.1791, 0.8775, 0.6554], ["O", 0.6553, 0.1429, 0.91], ["O", 0.6882, 0.8709, 0.9608], ["Ta", 0.0362, 0.8652, 0.6845], ["N", 0.8235, 0.4135, 0.8071], ["O", 0.9999, 0.5768, 0.7611], ["O", 0.498, 0.5298, 0.7673], ["O", 0.6599, 0.8039, 0.7586], ["N", 0.4394, 0.6503, 0.8561], ["Ta", 0.206, 0.4101, 0.7596], ["N", 0.7632, 0.9419, 0.9069], ["Ta", 0.1734, 0.9938, 0.9318], ["Y", 0.5728, 0.3203, 0.8191], ["O", 0.2401, 0.4172, 0.8943], ["O", 0.472, 0.462, 0.958], ["O", 0.4826, 0.4159, 0.905], ["O", 0.9043, 0.3682, 0.8581], ["O", 0.871, 0.3546, 0.7046], ["Ta", 0.2912, 0.3226, 0.9274], ["N", 0.3964, 0.8669, 0.7274], ["O", 0.297, 0.5632, 0.7849], ["O", 0.5996, 0.009, 0.7637], ["O", 0.3229, 0.0663, 0.8415], ["N", 0.4928, 0.1553, 0.7151], ["Ta", 0.9423, 0.0368, 0.8089], ["O", 0.5337, 0.0961, 0.8077], ["N", 0.9497, 0.3265, 0.9075], ["O", 0.8522, 0.1682, 0.6587], ["N", 0.1918, 0.4595, 0.7164], ["Ta", 0.2179, 0.8921, 0.8182], ["Ta", 0.9515, 0.3364, 0.8142], ["Ta", 0.8567, 0.9928, 0.6806], ["O", 0.882, 0.8647, 0.7051], ["Ta", 0.3712, 0.5199, 0.6859], ["O", 0.9927, 0.4902, 0.9613], ["Y", 0.1792, 0.7705, 0.7483], ["Ta", 0.9817, 0.3263, 0.9474], ["O", 0.1848, 0.3669, 0.661], ["Ta", 0.4807, 0.0964, 0.7571], ["Ta", 0.5645, 0.8543, 0.7312]]}, "structure_after_r2scan": {"lattice_angstrom": [[9.567, 5.524, 0.0], [-9.567, 5.524, 0.0], [0.0, 0.0, 45.411]], "sites_fractional": [["Ga", 0.0053, 0.4989, 0.6193], ["Ga", 0.1704, 0.8386, 0.616], ["Ga", 0.0059, 1.0, 0.6174], ["Ga", 0.1729, 0.336, 0.6188], ["Ga", 0.3365, 0.6616, 0.6174], ["Ga", 0.3394, 0.1683, 0.6178], ["Ga", 0.5043, 0.5014, 0.6174], ["Ga", 0.6734, 0.8356, 0.6176], ["Ga", 0.5026, 0.9986, 0.6175], ["Ga", 0.6719, 0.3349, 0.6188], ["Ga", 0.8431, 0.6674, 0.6196], ["Ga", 0.838, 0.1651, 0.6181], ["N", 0.1703, 0.6677, 0.6047], ["N", 0.3392, 0.0034, 0.603], ["N", 0.1728, 0.1701, 0.6045], ["N", 0.3364, 0.4981, 0.6029], ["N", 0.503, 0.8309, 0.604], ["N", 0.506, 0.3355, 0.6042], ["N", 0.6748, 0.6672, 0.6051], ["N", 0.8396, 0.0018, 0.6028], ["N", 0.6707, 0.1667, 0.6044], ["N", 0.8399, 0.5008, 0.6042], ["N", 0.0021, 0.8322, 0.6028], ["N", 0.0053, 0.3336, 0.6045], ["Ga", 0.1667, 0.6663, 0.5611], ["Ga", 0.3344, 0.0009, 0.5604], ["Ga", 0.1674, 0.1675, 0.5611], ["Ga", 0.3333, 0.4994, 0.5604], ["Ga", 0.5004, 0.833, 0.5609], ["Ga", 0.501, 0.3336, 0.561], ["Ga", 0.6684, 0.6669, 0.5614], ["Ga", 0.8343, 0.0006, 0.5605], ["Ga", 0.6674, 0.167, 0.5611], ["Ga", 0.8344, 0.5005, 0.5612], ["Ga", 0.9993, 0.8328, 0.5604], ["Ga", 0.0008, 0.3334, 0.5612], ["N", 0.0, 0.5, 0.5466], ["N", 0.1667, 0.8333, 0.5466], ["N", 0.0, 0.0, 0.5466], ["N", 0.1667, 0.3333, 0.5466], ["N", 0.3333, 0.6667, 0.5466], ["N", 0.3333, 0.1667, 0.5466], ["N", 0.5, 0.5, 0.5466], ["N", 0.6667, 0.8333, 0.5466], ["N", 0.5, 0.0, 0.5466], ["N", 0.6667, 0.3333, 0.5466], ["N", 0.8333, 0.6667, 0.5466], ["N", 0.8333, 0.1667, 0.5466], ["Ga", 0.0, 0.5, 0.5035], ["Ga", 0.1667, 0.8333, 0.5035], ["Ga", 0.0, 0.0, 0.5035], ["Ga", 0.1667, 0.3333, 0.5035], ["Ga", 0.3333, 0.6667, 0.5035], ["Ga", 0.3333, 0.1667, 0.5035], ["Ga", 0.5, 0.5, 0.5035], ["Ga", 0.6667, 0.8333, 0.5035], ["Ga", 0.5, 0.0, 0.5035], ["Ga", 0.6667, 0.3333, 0.5035], ["Ga", 0.8333, 0.6667, 0.5035], ["Ga", 0.8333, 0.1667, 0.5035], ["N", 0.1667, 0.6667, 0.4894], ["N", 0.3333, 1.0, 0.4894], ["N", 0.1667, 0.1667, 0.4894], ["N", 0.3333, 0.5, 0.4894], ["N", 0.5, 0.8333, 0.4894], ["N", 0.5, 0.3333, 0.4894], ["N", 0.6667, 0.6667, 0.4894], ["N", 0.8333, 1.0, 0.4894], ["N", 0.6667, 0.1667, 0.4894], ["N", 0.8333, 0.5, 0.4894], ["N", 0.0, 0.8333, 0.4894], ["N", 1.0, 0.3333, 0.4894], ["Ga", 0.1667, 0.6667, 0.4463], ["Ga", 0.3333, 1.0, 0.4463], ["Ga", 0.1667, 0.1667, 0.4463], ["Ga", 0.3333, 0.5, 0.4463], ["Ga", 0.5, 0.8333, 0.4463], ["Ga", 0.5, 0.3333, 0.4463], ["Ga", 0.6667, 0.6667, 0.4463], ["Ga", 0.8333, 1.0, 0.4463], ["Ga", 0.6667, 0.1667, 0.4463], ["Ga", 0.8333, 0.5, 0.4463], ["Ga", 0.0, 0.8333, 0.4463], ["Ga", 1.0, 0.3333, 0.4463], ["N", 0.0, 0.5, 0.4322], ["N", 0.1667, 0.8333, 0.4322], ["N", 0.0, 0.0, 0.4322], ["N", 0.1667, 0.3333, 0.4322], ["N", 0.3333, 0.6667, 0.4322], ["N", 0.3333, 0.1667, 0.4322], ["N", 0.5, 0.5, 0.4322], ["N", 0.6667, 0.8333, 0.4322], ["N", 0.5, 0.0, 0.4322], ["N", 0.6667, 0.3333, 0.4322], ["N", 0.8333, 0.6667, 0.4322], ["N", 0.8333, 0.1667, 0.4322], ["Ga", 0.0, 0.5, 0.3891], ["Ga", 0.1667, 0.8333, 0.3891], ["Ga", 0.0, 0.0, 0.3891], ["Ga", 0.1667, 0.3333, 0.3891], ["Ga", 0.3333, 0.6667, 0.3891], ["Ga", 0.3333, 0.1667, 0.3891], ["Ga", 0.5, 0.5, 0.3891], ["Ga", 0.6667, 0.8333, 0.3891], ["Ga", 0.5, 0.0, 0.3891], ["Ga", 0.6667, 0.3333, 0.3891], ["Ga", 0.8333, 0.6667, 0.3891], ["Ga", 0.8333, 0.1667, 0.3891], ["N", 0.1667, 0.6667, 0.375], ["N", 0.3333, 1.0, 0.375], ["N", 0.1667, 0.1667, 0.375], ["N", 0.3333, 0.5, 0.375], ["N", 0.5, 0.8333, 0.375], ["N", 0.5, 0.3333, 0.375], ["N", 0.6667, 0.6667, 0.375], ["N", 0.8333, 1.0, 0.375], ["N", 0.6667, 0.1667, 0.375], ["N", 0.8333, 0.5, 0.375], ["N", 0.0, 0.8333, 0.375], ["N", 1.0, 0.3333, 0.375], ["H", 0.3333, 1.0, 0.3525], ["H", 0.1667, 0.1667, 0.3525], ["H", 0.3333, 0.5, 0.3525], ["H", 0.5, 0.8333, 0.3525], ["H", 0.6667, 0.6667, 0.3525], ["H", 0.6667, 0.1667, 0.3525], ["H", 0.8333, 0.5, 0.3525], ["H", 0.0, 0.8333, 0.3525], ["H", 1.0, 0.3333, 0.3525], ["Ga", 0.999, 0.502, 0.0013], ["Ga", 0.1616, 0.8291, 0.9992], ["Ga", 0.9955, 0.9953, 0.0006], ["Ga", 0.1671, 0.3298, 0.9984], ["Ga", 0.3304, 0.6617, 0.0], ["Ga", 0.3278, 0.1618, 0.9979], ["Ga", 0.4915, 0.4936, 0.9987], ["Ga", 0.6613, 0.8298, 0.0015], ["Ga", 0.4935, 0.9934, 0.0011], ["Ga", 0.6619, 0.3316, 0.0002], ["Ga", 0.8246, 0.6631, 0.9967], ["Ga", 0.825, 0.1588, 0.0026], ["N", 0.1646, 0.6653, 0.0148], ["N", 0.3299, 0.9989, 0.0137], ["N", 0.1629, 0.162, 0.0135], ["N", 0.3289, 0.4935, 0.0143], ["N", 0.4968, 0.8299, 0.0152], ["N", 0.4933, 0.3277, 0.0135], ["N", 0.659, 0.6607, 0.0133], ["N", 0.8305, 0.9964, 0.0151], ["N", 0.6612, 0.1649, 0.0141], ["N", 0.8294, 0.5001, 0.0132], ["N", 0.9913, 0.8263, 0.0135], ["N", 0.9966, 0.329, 0.0133], ["Ga", 0.1671, 0.6673, 0.0572], ["Ga", 0.3327, 0.0004, 0.0567], ["Ga", 0.1667, 0.1665, 0.0566], ["Ga", 0.3331, 0.4992, 0.0569], ["Ga", 0.4995, 0.8326, 0.0575], ["Ga", 0.4983, 0.3323, 0.0566], ["Ga", 0.6658, 0.6653, 0.0565], ["Ga", 0.8334, 0.9993, 0.0578], ["Ga", 0.6654, 0.1667, 0.0574], ["Ga", 0.8329, 0.501, 0.0566], ["Ga", 0.9985, 0.8316, 0.0565], ["Ga", 0.0007, 0.3332, 0.0569], ["N", 0.0, 0.5, 0.0713], ["N", 0.1667, 0.8333, 0.0713], ["N", 0.0, 0.0, 0.0713], ["N", 0.1667, 0.3333, 0.0713], ["N", 0.3333, 0.6667, 0.0713], ["N", 0.3333, 0.1667, 0.0713], ["N", 0.5, 0.5, 0.0713], ["N", 0.6667, 0.8333, 0.0713], ["N", 0.5, 0.0, 0.0713], ["N", 0.6667, 0.3333, 0.0713], ["N", 0.8333, 0.6667, 0.0713], ["N", 0.8333, 0.1667, 0.0713], ["Ga", 0.0, 0.5, 0.1144], ["Ga", 0.1667, 0.8333, 0.1144], ["Ga", 0.0, 0.0, 0.1144], ["Ga", 0.1667, 0.3333, 0.1144], ["Ga", 0.3333, 0.6667, 0.1144], ["Ga", 0.3333, 0.1667, 0.1144], ["Ga", 0.5, 0.5, 0.1144], ["Ga", 0.6667, 0.8333, 0.1144], ["Ga", 0.5, 0.0, 0.1144], ["Ga", 0.6667, 0.3333, 0.1144], ["Ga", 0.8333, 0.6667, 0.1144], ["Ga", 0.8333, 0.1667, 0.1144], ["N", 0.1667, 0.6667, 0.1285], ["N", 0.3333, 1.0, 0.1285], ["N", 0.1667, 0.1667, 0.1285], ["N", 0.3333, 0.5, 0.1285], ["N", 0.5, 0.8333, 0.1285], ["N", 0.5, 0.3333, 0.1285], ["N", 0.6667, 0.6667, 0.1285], ["N", 0.8333, 1.0, 0.1285], ["N", 0.6667, 0.1667, 0.1285], ["N", 0.8333, 0.5, 0.1285], ["N", 0.0, 0.8333, 0.1285], ["N", 1.0, 0.3333, 0.1285], ["Ga", 0.1667, 0.6667, 0.1716], ["Ga", 0.3333, 1.0, 0.1716], ["Ga", 0.1667, 0.1667, 0.1716], ["Ga", 0.3333, 0.5, 0.1716], ["Ga", 0.5, 0.8333, 0.1716], ["Ga", 0.5, 0.3333, 0.1716], ["Ga", 0.6667, 0.6667, 0.1716], ["Ga", 0.8333, 1.0, 0.1716], ["Ga", 0.6667, 0.1667, 0.1716], ["Ga", 0.8333, 0.5, 0.1716], ["Ga", 0.0, 0.8333, 0.1716], ["Ga", 1.0, 0.3333, 0.1716], ["N", 0.0, 0.5, 0.1857], ["N", 0.1667, 0.8333, 0.1857], ["N", 0.0, 0.0, 0.1857], ["N", 0.1667, 0.3333, 0.1857], ["N", 0.3333, 0.6667, 0.1857], ["N", 0.3333, 0.1667, 0.1857], ["N", 0.5, 0.5, 0.1857], ["N", 0.6667, 0.8333, 0.1857], ["N", 0.5, 0.0, 0.1857], ["N", 0.6667, 0.3333, 0.1857], ["N", 0.8333, 0.6667, 0.1857], ["N", 0.8333, 0.1667, 0.1857], ["Ga", 0.0, 0.5, 0.2288], ["Ga", 0.1667, 0.8333, 0.2288], ["Ga", 0.0, 0.0, 0.2288], ["Ga", 0.1667, 0.3333, 0.2288], ["Ga", 0.3333, 0.6667, 0.2288], ["Ga", 0.3333, 0.1667, 0.2288], ["Ga", 0.5, 0.5, 0.2288], ["Ga", 0.6667, 0.8333, 0.2288], ["Ga", 0.5, 0.0, 0.2288], ["Ga", 0.6667, 0.3333, 0.2288], ["Ga", 0.8333, 0.6667, 0.2288], ["Ga", 0.8333, 0.1667, 0.2288], ["N", 0.1667, 0.6667, 0.2429], ["N", 0.3333, 1.0, 0.2429], ["N", 0.1667, 0.1667, 0.2429], ["N", 0.3333, 0.5, 0.2429], ["N", 0.5, 0.8333, 0.2429], ["N", 0.5, 0.3333, 0.2429], ["N", 0.6667, 0.6667, 0.2429], ["N", 0.8333, 1.0, 0.2429], ["N", 0.6667, 0.1667, 0.2429], ["N", 0.8333, 0.5, 0.2429], ["N", 0.0, 0.8333, 0.2429], ["N", 1.0, 0.3333, 0.2429], ["H", 0.3333, 1.0, 0.2653], ["H", 0.1667, 0.1667, 0.2653], ["H", 0.3333, 0.5, 0.2653], ["H", 0.5, 0.8333, 0.2653], ["H", 0.6667, 0.6667, 0.2653], ["H", 0.6667, 0.1667, 0.2653], ["H", 0.8333, 0.5, 0.2653], ["H", 0.0, 0.8333, 0.2653], ["H", 1.0, 0.3333, 0.2653], ["O", 0.8831, 0.6578, 0.6608], ["N", 0.143, 0.4896, 0.8325], ["O", 0.7333, 0.4867, 0.718], ["O", 0.322, 0.6394, 0.6581], ["O", 0.7531, 0.446, 0.9043], ["N", 0.8064, 0.1511, 0.8118], ["Y", 0.3197, 0.8098, 0.6803], ["Ta", 0.6403, 0.4797, 0.9358], ["N", 0.5868, 0.2673, 0.7691], ["Ta", 0.0297, 0.3347, 0.6898], ["O", 0.4052, 0.3231, 0.8457], ["N", 0.1676, 0.8469, 0.9589], ["Ta", 0.1102, 0.4397, 0.8763], ["O", 0.7891, 0.9038, 0.8082], ["N", 0.154, 0.3167, 0.9558], ["N", 0.3035, 0.9957, 0.7741], ["O", 0.6275, 0.2356, 0.859], ["Ta", 0.6436, 0.9787, 0.9355], ["O", 0.4617, 0.6841, 0.7066], ["Ta", 0.9424, 0.6313, 0.7926], ["O", 0.3517, 0.1793, 0.6585], ["O", 0.1071, 0.042, 0.8046], ["O", 0.9665, 0.034, 0.7602], ["Ta", 0.7727, 0.3039, 0.888], ["O", 0.3013, 0.9522, 0.9071], ["Ta", 0.6436, 0.974, 0.8116], ["O", 0.6396, 0.6445, 0.8952], ["O", 0.5123, 0.9812, 0.9611], ["O", 0.7043, 0.8626, 0.657], ["N", 0.1897, 0.1412, 0.9049], ["Ta", 0.1273, 0.0159, 0.7604], ["N", 0.4918, 0.8441, 0.9084], ["O", 0.0437, 0.8197, 0.7603], ["O", 0.9831, 0.9769, 0.9593], ["O", 0.6252, 0.9395, 0.8544], ["O", 0.9938, 0.8547, 0.9111], ["N", 0.0376, 0.2969, 0.7808], ["O", 0.9872, 0.1591, 0.7026], ["O", 0.7068, 0.9876, 0.7086], ["O", 0.3032, 0.7578, 0.7902], ["Y", 0.4656, 0.008, 0.8734], ["Ta", 0.5101, 0.5034, 0.8648], ["N", 0.1721, 0.0174, 0.7139], ["O", 0.8184, 0.1549, 0.9602], ["N", 0.4089, 0.38, 0.711], ["Y", 0.2677, 0.7447, 0.931], ["O", 0.5341, 0.7547, 0.8081], ["Ta", 0.8472, 0.842, 0.934], ["O", 0.9993, 0.4763, 0.6608], ["N", 0.6294, 0.5603, 0.8302], ["O", 0.2478, 0.2324, 0.7584], ["O", 0.4812, 0.5123, 0.6571], ["N", 0.0074, 0.9802, 0.6582], ["Ta", 0.339, 0.1851, 0.6985], ["Ta", 0.6357, 0.6591, 0.7932], ["O", 0.6572, 0.3548, 0.9596], ["Ta", 0.5986, 0.7991, 0.8833], ["Ta", 0.5663, 0.3831, 0.7389], ["O", 0.2996, 0.1578, 0.9562], ["Ta", 0.8378, 0.4833, 0.6821], ["O", 0.4945, 0.9891, 0.6581], ["O", 0.0974, 0.7264, 0.7036], ["N", 0.7772, 0.6573, 0.9541], ["N", 0.6955, 0.3478, 0.6604], ["O", 0.0399, 0.193, 0.837], ["O", 0.8076, 0.6798, 0.7815], ["Ta", 0.3299, 0.6498, 0.8229], ["O", 0.3351, 0.6553, 0.9612], ["Y", 0.1988, 0.1503, 0.8545], ["O", 0.1566, 0.6021, 0.8935], ["Y", 0.6552, 0.144, 0.6862], ["O", 0.0764, 0.763, 0.8188], ["N", 0.3336, 0.8011, 0.8453], ["O", 0.1793, 0.8641, 0.6562], ["O", 0.6624, 0.1325, 0.9087], ["O", 0.6908, 0.8637, 0.9612], ["Ta", 0.0447, 0.8597, 0.687], ["N", 0.8366, 0.4463, 0.8092], ["O", 0.036, 0.5715, 0.7685], ["O", 0.5446, 0.4893, 0.7697], ["O", 0.6256, 0.7544, 0.7561], ["N", 0.4373, 0.6234, 0.8581], ["Ta", 0.2041, 0.3782, 0.7587], ["N", 0.7625, 0.9224, 0.9074], ["Ta", 0.1777, 0.9777, 0.9307], ["Y", 0.5931, 0.3265, 0.8178], ["O", 0.2431, 0.3959, 0.8931], ["O", 0.4768, 0.4583, 0.9578], ["O", 0.4783, 0.3854, 0.9056], ["O", 0.91, 0.3572, 0.8566], ["O", 0.8655, 0.3399, 0.7049], ["Ta", 0.2892, 0.3017, 0.9267], ["N", 0.419, 0.8999, 0.7259], ["O", 0.3175, 0.5231, 0.7834], ["O", 0.606, 0.9833, 0.7667], ["O", 0.3082, 0.0339, 0.845], ["N", 0.4902, 0.1779, 0.7181], ["Ta", 0.9546, 0.0869, 0.8012], ["O", 0.507, 0.0378, 0.812], ["N", 0.9554, 0.3193, 0.9062], ["O", 0.8452, 0.1561, 0.6591], ["N", 0.1807, 0.4439, 0.717], ["Ta", 0.2761, 0.8917, 0.8173], ["Ta", 0.9508, 0.3575, 0.8133], ["Ta", 0.8579, 0.9795, 0.6808], ["O", 0.8782, 0.8463, 0.7043], ["Ta", 0.3625, 0.5097, 0.6861], ["O", 0.0012, 0.4854, 0.9606], ["Y", 0.1983, 0.7612, 0.7481], ["Ta", 0.986, 0.3197, 0.9466], ["O", 0.1825, 0.3605, 0.6609], ["Ta", 0.4849, 0.0696, 0.7583], ["Ta", 0.5672, 0.8505, 0.732]]}, "definitions": "The barrier for holes is the channel's valence edge less the insulator's, and that for electrons is the insulator's conduction edge less the channel's. By our own rule, the glass's valence edge passes over one filled level for every 20 anions, which in oxides usually puts it 0.2 to 0.7 eV under the highest, and with nitrogen can put it further. Its conduction edge passes over up to as many empty levels that are spread over fewer than ten atoms.", "run_times": ["r²SCAN and HSE06 on the channel's crystal (4 atoms): 11 s on 16 vCPUs (Intel Xeon).", "melt, quench and vibrations of the glass with PET-MAD, 6 runs (105 atoms): 1,091 to 4,644 s each on 4 vCPUs (AMD EPYC, Intel Xeon).", "r²SCAN relaxation of the glass in the DFT code, 6 runs (105 atoms): 288 to 710 s each on 16 vCPUs (Intel Xeon).", "levels of the glass in the DFT code, once with HSE06 and twice with dielectric-dependent PBE0, 6 runs (105 atoms): 411 to 767 s each on 16 vCPUs (Intel Xeon).", "melt and quench of the insulator on the channel with PET-MAD, 10 runs (281 atoms): 722 to 2,167 s each on 16 vCPUs (AMD EPYC, Intel Xeon).", "r²SCAN relaxation of the stack in the DFT code, 10 runs (371 atoms): 371 to 857 s each on 16 vCPUs (Intel Xeon)."]}